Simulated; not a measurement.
{"formula": "V6CrFe", "space_group": "C2/m", "property": "plasma frequency and Fermi velocity", "method": {"name": "r²SCAN", "program": "The DFT code and BoltzTraP2 26.3.1", "known_error": "In our tests on 28 metals, its plasma frequencies missed the measured ones by 13% in the median and were mostly too high, most of all in the magnets Fe and FeSn, at 1.7 and 2.6 times the measured."}, "notes": ["BoltzTraP2 interpolated the bands from 5832 irreducible k-points. The sums over the Fermi surface are at 300 K, without spin–orbit coupling. The plasma frequency is Drude's, unscreened. All electrons are taken to have one mean free path λ, which isn't calculated. Correlations that make electrons heavier are left out.", "These are the figures of the magnetic order that is given, and can change much with that order.", "The remaining notes are on the crystal's structure and ground state.", "r²SCAN puts the magnetic metals Cr, Fe and Co too low in energy beside many of their compounds, so one that has been made can seem unstable, most of all where that element is among its competing phases.", "r²SCAN can give a metal moments that are too large, or that the real one lacks, and can choose the wrong order."], "structure": {"cell": {"a": 5.08, "b": 8.197, "c": 4.984, "beta": 98.58}, "sites": [["V", "4i", 0.2484, 0, 0.4986], ["V", "8j", 0.1245, 0.25, 0.7502], ["Cr", "2a", 0, 0, 0], ["Fe", "2b", 0, 0.5, 0]], "relaxed_in": "r²SCAN", "starting_structure": "a calculated one from the Alexandria database"}, "values": {"plasma_frequency_eV": 3.59, "rms_fermi_velocity_1e5_m_per_s": 2.84, "resistivity_times_mean_free_path_1e-16_ohm_m2": 11.8, "lowest_plasma_frequency_eV": 3.24, "highest_plasma_frequency_eV": 3.93, "resistivity_times_mean_free_path_along_best_axis_1e-16_ohm_m2": 9.58, "resistivity_times_mean_free_path_along_worst_axis_1e-16_ohm_m2": 14.3}, "ground_state": {"method": "r²SCAN", "program": "dft", "energy_above_hull_meV_per_atom": 42, "magnetic_order": "antiferromagnetic"}, "notes_on_the_results": {"notes": ["The plasma frequency is 3.93 eV normal to the bc plane, 3.58 along b and 3.24 along c, with a root mean square of 3.59. On their own k-mesh, these sums have 0.79 states per eV and atom at the Fermi level.", "The resistivity times λ is 9.58 × 10⁻¹⁶ Ω m² at 2° from the normal to the bc plane, 12.6 along b and 14.3 at 2° from c, with a harmonic mean of 11.8."]}, "run_times": {"this_property": ["r²SCAN single point with band energies, 27 runs (16 atoms, 450 k-points, spin-polarised): from 39 s (bands at 431 k-points) to 2.0 min (bands at 320 k-points) on 16 vCPUs, summing to 29 min.", "BoltzTraP2, band interpolation and Boltzmann transport, 4 runs (16 atoms): from 5 s (26 bands, 111 irreducible k-points) to 26 s (28 bands, 2,156 irreducible k-points) on 4 vCPUs (Intel Xeon), summing to 45 s.", "BoltzTraP2, band interpolation and Boltzmann transport (16 atoms, 28 bands, 5,832 irreducible k-points): 93 s on 32 vCPUs (Intel Xeon).", "Together these used 8.6 vCPU-hours."]}}